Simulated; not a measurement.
{"formula": "AgMnAsS3", "space_group": "P4_322", "property": "electric field gradients and quadrupole couplings", "method": {"name": "r²SCAN", "program": "dft", "known_error": "In our tests on 74 crystals, none a known magnet or with a U, 83 quadrupole couplings lay typically 10% from the measured ones, but small ones can be far off, and in four salts with nearly degenerate d orbitals Fe's Mössbauer splittings were mostly 1.6 to 3 times too large."}, "notes": ["The gradients are for atoms at rest. Vzz is the tensor's principal value of largest size. A coupling is the size of eQVzz/h, for the isotope's tabulated quadrupole moment Q (Stone, IAEA, INDC(NDS)-0833, 2021). A site's number counts its element's sites in the structure's order.", "The gradients are those of the magnetic state, whose order, uneven filling of the orbitals or slight distortion can give a site a gradient or an asymmetry that the structure's symmetry forbids. Where it makes a site's atoms differ, the largest is given. An NQR line leaves out the hyperfine field of that order, which would split it.", "The remaining notes are on the crystal's structure and ground state.", "r²SCAN can choose the wrong magnetic order, or give one to a crystal that really has none."], "caution": "Some of these results are doubtful; see the notes after them.", "structure": {"cell": {"a": 5.38, "c": 32.871}, "sites": [["Ag", "8d", 0.2272, 0.2574, 0.4678], ["Mn", "4c", 0.2904, 0.2904, 0.625], ["Mn", "4c", 0.7922, 0.7922, 0.625], ["As", "8d", 0.2376, 0.2574, 0.3], ["S", "8d", 0.1607, 0.2085, 0.0497], ["S", "8d", 0.1947, 0.3068, 0.3698], ["S", "8d", 0.2926, 0.3426, 0.5491]], "relaxed_in": "r²SCAN", "starting_structure": "a calculated one from the Materials Cloud three-dimensional crystals database, as copied in the data set Massive Atomic Diversity"}, "values": {"sites": {"Ag": {"Vzz_1e21_V_per_m2": -5.02, "asymmetry": 0.94}, "Mn1": {"Vzz_1e21_V_per_m2": -4.26, "asymmetry": 0.08, "isotope": "55Mn", "quadrupole_coupling_size_MHz": 34.0, "highest_NQR_line_MHz": 10.2}, "Mn2": {"Vzz_1e21_V_per_m2": -5.5, "asymmetry": 0.05, "isotope": "55Mn", "quadrupole_coupling_size_MHz": 43.9, "highest_NQR_line_MHz": 13.2}, "As": {"Vzz_1e21_V_per_m2": -16.8, "asymmetry": 0.31, "Vzz_axis": "at 54° to its shortest bond (to S)", "isotope": "75As", "quadrupole_coupling_size_MHz": 126, "highest_NQR_line_MHz": 64.1}, "S1": {"Vzz_1e21_V_per_m2": 13.6, "asymmetry": 0.18, "isotope": "33S", "quadrupole_coupling_size_MHz": 22.9, "highest_NQR_line_MHz": 11.5}, "S2": {"Vzz_1e21_V_per_m2": 11.7, "asymmetry": 0.05, "isotope": "33S", "quadrupole_coupling_size_MHz": 19.6, "highest_NQR_line_MHz": 9.81}, "S3": {"Vzz_1e21_V_per_m2": 12.9, "asymmetry": 0.2, "isotope": "33S", "quadrupole_coupling_size_MHz": 21.7, "highest_NQR_line_MHz": 10.9}}}, "ground_state": {"method": "r²SCAN", "program": "dft", "energy_above_hull_meV_per_atom": 21, "magnetic_order": "antiferromagnetic"}, "notes_on_the_results": {"notes": ["By Löwdin's projections, As's p orbital along the axis of Vzz holds 1.10 electrons, and the two across it 0.82 each on average. These counts move charge from anions to cations, so they compare only between sites with like neighbours, and to about 0.03 electron. In our tests such counts followed large changes of a gradient, but not always those of about 10%.", "Where the asymmetry is near 1, Vzz's sign and axis say little.", "The remaining notes are on the crystal's structure and ground state.", "Without a U, the gap in r²SCAN of a compound with moments on an open d shell can be several times too narrow."]}, "run_times": {"this_property": ["r²SCAN single point with electric field gradients (96 atoms, 32 k-points, spin-polarised): 8.4 min on 16 vCPUs (AMD EPYC).", "r²SCAN single point (96 atoms, 32 k-points, spin-polarised): 10 min on 16 vCPUs (AMD EPYC).", "Together these used 5.0 vCPU-hours."]}}